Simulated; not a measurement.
{"formula": "Sr2FeTaO6", "space_group": "P2_1/c", "property": "surface energy and band edges", "of": {"face": "(1 0 -1)", "termination": "half a plane of O, with half a plane of O at 0.15 Å and O at 1.19 Å beneath it as cut"}, "method": {"name": "r²SCAN+U (U = 2.5 eV on Fe) on a slab, with HSE06 for the band edges that are marked so", "program": "dft", "known_error": "Magnets with a gap are untested, and on ten faces of other crystals ionisation energies were on average 0.8 eV too low in r²SCAN and 0.4 eV off in HSE06, and up to 1.7 and 1.1 too low. No slab in those tests had a U."}, "notes": ["The slab was started in the crystal's magnetic order, and no other was tried at the face.", "The band edges are the crystal's own, and leave out the face's states in the gap.", "The moments are sizes, for each element's outermost atoms, however deep those lie. Each is within a sphere whose radius is about 0.4 of its atom's shortest bond, so a change in that bond at the face changes the value by that alone.", "The cut isn't flat, but goes round some atoms.", "The cut breaks 27.0 Sr–O (2.56 to 3.08 Å) and 9.0 Fe–O (2.02 Å) bonds per nm², for the two new faces together.", "With a U, the d or f electrons at a face may have several states, and no other was sought.", "The slab is bare and stoichiometric. A learned potential (PET-OMat) chose its cut and starting positions, from which r²SCAN+U relaxed it, with its middle held. A reconstruction may have been missed.", "The values leave out spin–orbit coupling.", "The remaining notes are on the crystal's structure and ground state.", "In our tests on oxides, the gap in r²SCAN with a U missed measured ones by 0.5 eV on average, and was about as often too wide as too narrow.", "r²SCAN+U can choose the wrong magnetic order, or give one to a crystal that really has none."], "caution": "Some of these results are doubtful; see the notes after them.", "structure": {"cell": {"a": 5.634, "b": 5.613, "c": 9.724, "beta": 125.41}, "sites": [["Sr", "4e", 0.2473, 0.0087, 0.7497], ["Fe", "2a", 0, 0, 0], ["Ta", "2d", 0.5, 0, 0.5], ["O", "4e", 0.2141, 0.2343, 0.4748], ["O", "4e", 0.2408, 0.7386, 0.4746], ["O", "4e", 0.3012, 0.0034, 0.2525]], "relaxed_in": "r²SCAN+U (U = 2.5 eV on Fe)", "starting_structure": "a calculated one from the Materials Project", "slab": {"atoms": 120, "thickness_A": 16.9, "surface_cell": {"a": 5.61, "b": 15.85, "gamma": 90.0}}}, "values": {"surface_energy_J_per_m2": 1.41, "ionisation_energy_eV": 6.64, "electron_affinity_eV": 3.95, "ionisation_energy_hse06_eV": 7.37, "electron_affinity_hse06_eV": 3.72, "gap_at_face_eV": 1.88, "filled_surface_states_above_valence_top_eV": 0.6, "empty_surface_states_below_conduction_bottom_eV": 0.21, "tensile_surface_stress_averaged_over_directions_N_per_m": 0.3, "outer_atoms_move_out_from_slab_middle_A": {"O": -0.16}, "moment_within_spheres_of_topmost_atoms_μB": {"Fe": 3.71}, "their_moment_within_spheres_in_the_crystal_μB": {"Fe": 4.03}}, "ground_state": {"method": "r²SCAN+U", "program": "dft", "energy_above_hull_meV_per_atom": 0, "magnetic_order": "antiferromagnetic"}, "notes_on_the_results": {"notes": ["The surface stress isn't converged with thickness: a thinner slab gives -0.2 N/m.", "Another cut of this face gives 1.41 J/m²."]}, "run_times": {"this_property": ["The learned potential PET-OMat, first guess at the structure, which DFT may not use (40 atoms): 13 s on 4 vCPUs (AMD EPYC).", "The learned potential PET-OMat, screening and relaxations of candidate slabs, 5 runs: from 98 s (at most 96 atoms, 1 face) to 7.8 min (at most 200 atoms, 9 faces) on 16 vCPUs (Intel Xeon), summing to 17 min.", "r²SCAN+U single point, 19 runs (spin-polarised): from 28 s (40 atoms, 32 k-points) to 4.4 min (120 atoms, 8 k-points, cell with vacuum) on 16 vCPUs (AMD EPYC), summing to 40 min.", "r²SCAN+U relaxation in a fixed cell, 10 runs (spin-polarised, cell with vacuum): from 1.8 min (80 atoms, 4 k-points, 7 steps) to 6.9 min (120 atoms, 6 k-points, 9 steps) on 16 vCPUs (AMD EPYC), summing to 37 min.", "r²SCAN+U single point with band energies, 6 runs (spin-polarised): from 16 s (40 atoms, 18 k-points, bands at 1 k-point) to 10 min (120 atoms, 8 k-points, bands at 18 k-points, cell with vacuum) on 16 vCPUs (AMD EPYC), summing to 45 min.", "HSE06 single point with band energies (40 atoms, 18 k-points, bands at 2 k-points, spin-polarised): 98 s on 32 vCPUs (AMD EPYC).", "HSE06 single point, 5 runs (80 atoms, spin-polarised, cell with vacuum): from 51 min (3 k-points) to 1.7 h (4 k-points) on 32 vCPUs (AMD EPYC), summing to 6.5 h.", "Together these used 246 vCPU-hours.", "These runs were for 5 cuts of its faces together."]}}